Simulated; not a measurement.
{"formula": "Sr2Ta2O7", "space_group": "Cmc2_1", "property": "infrared spectrum", "method": {"name": "r²SCAN, from the harmonic vibrations at Γ and the Born charges", "program": "dft", "known_error": "In our tests of r²SCAN on 200 measured infrared and Raman lines of 41 crystals, half of the frequencies were within 1.6% and nine in ten within 7%, soft ones worst, but no intensity was compared with a measurement."}, "notes": ["By symmetry, the optical modes are 11A2, seen in Raman spectra alone; and 21A1 + 10B1 + 21B2, seen in both Raman and infrared spectra.", "The lines are at their harmonic, transverse frequencies. Stability away from Γ wasn't calculated. Only some are described one by one, mostly the strongest. Intensities are areas, averaged over directions and for a mole of the formula as it's written. A relative one has the largest as 100. Brackets give the direction of the field that is absorbed. Only the main shares of the kinetic energy are given. A line with no motion named may still stretch bonds.", "The values leave out spin–orbit coupling.", "The remaining notes are on the crystal's structure and ground state.", "In a wide-gap oxide of Ti, V, Nb, Ta, Mo or W, the gap in r²SCAN is typically 0 to 15% below the measured edge of absorption, by our tests."], "caution": "Some of these results are doubtful; see the notes after them.", "values": {"infrared_active_lines": 52, "strongest_line_cm-1": 184, "its_intensity_km_per_mol": 2664, "total_intensity_km_per_mol": 14471, "highest_polar_longitudinal_frequency_cm-1": 879, "lines": [{"frequency_cm-1": 23, "symmetry": "A1 (∥ c)", "relative_intensity": 5, "raman_active": true, "kinetic_energy": "O 48%, Sr 41%"}, {"frequency_cm-1": 90, "symmetry": "A1 (∥ c)", "relative_intensity": 30, "raman_active": true, "kinetic_energy": "O 71%, Sr 20%"}, {"frequency_cm-1": 184, "symmetry": "B1 (∥ a)", "relative_intensity": 100, "raman_active": true, "kinetic_energy": "O 78%, Ta 17%"}, {"frequency_cm-1": 318, "symmetry": "B2 (∥ b)", "relative_intensity": 55, "raman_active": true, "kinetic_energy": "O 80%, Ta 18%"}, {"frequency_cm-1": 568, "symmetry": "A1 (∥ c)", "relative_intensity": 36, "raman_active": true, "kinetic_energy": "O 100%", "motion": "stretches Ta–O"}, {"frequency_cm-1": 598, "symmetry": "B1 (∥ a)", "relative_intensity": 52, "raman_active": true, "kinetic_energy": "O 100%", "motion": "stretches Ta–O"}, {"frequency_cm-1": 608, "symmetry": "A1 (∥ c)", "relative_intensity": 55, "raman_active": true, "kinetic_energy": "O 96%", "motion": "stretches Ta–O"}, {"frequency_cm-1": 611, "symmetry": "B2 (∥ b)", "relative_intensity": 34, "raman_active": true, "kinetic_energy": "O 97%", "motion": "stretches Ta–O"}, {"frequency_cm-1": 632, "symmetry": "B2 (∥ b)", "relative_intensity": 27, "raman_active": true, "kinetic_energy": "O 96%", "motion": "stretches Ta–O"}, {"frequency_cm-1": 877, "symmetry": "B2 (∥ b)", "relative_intensity": 0, "raman_active": true, "kinetic_energy": "O 99%", "motion": "stretches Ta–O"}], "all_absorbing_lines_cm-1": [23, 60, 66, 89, 90, 97, 101, 106, 111, 121, 123, 129, 130, 141, 144, 167, 177, 184, 192, 208, 212, 224, 242, 254, 257, 273, 287, 295, 306, 318, 324, 341, 356, 357, 359, 365, 427, 437, 439, 462, 548, 568, 598, 608, 611, 632, 681, 705, 811, 829, 869, 877], "their_relative_intensities": [5, 0, 0, 0, 30, 7, 0, 10, 9, 0, 3, 8, 0, 0, 0, 1, 3, 100, 6, 17, 0, 17, 1, 1, 2, 3, 9, 3, 5, 55, 0, 8, 1, 0, 0, 2, 0, 4, 0, 0, 22, 36, 52, 55, 34, 27, 0, 0, 6, 0, 0, 1]}, "structure": {"cell": {"a": 3.959, "b": 27.291, "c": 5.7}, "sites": [["Sr", "4a", 0, 0.0533, 0], ["Sr", "4a", 0, 0.2133, 0.4835], ["Ta", "4a", 0, 0.3402, 0.4918], ["Ta", "4a", 0, 0.4449, 0.9975], ["O", "4a", 0, 0.0471, 0.501], ["O", "4a", 0, 0.1494, 0.9979], ["O", "4a", 0, 0.292, 0.7231], ["O", "4a", 0, 0.2954, 0.2468], ["O", "4a", 0, 0.3985, 0.7515], ["O", "4a", 0, 0.403, 0.267], ["O", "4a", 0, 0.4978, 0.7411]], "relaxed_in": "r²SCAN", "starting_structure": "a calculated one from the Materials Project"}, "ground_state": {"method": "r²SCAN", "program": "dft", "energy_above_hull_meV_per_atom": 0, "magnetic_order": "none"}, "notes_on_the_results": {"notes": ["The Born charges, as means over directions and each element's atoms, are 2.56 for Sr, 6.87 for Ta and −2.69 for O.", "The polar mode at 23 cm⁻¹ is so soft that a small error in the forces would move it far.", "The lowest vibration at Γ, at 23 cm⁻¹, is too near zero to tell whether the crystal would distort."]}, "run_times": {"this_property": ["r²SCAN DFPT Γ-point phonons, permittivity and Born charges with their ground state (22 atoms, 40 k-points, 384-point k-mesh for the field's response in a reduced basis): 11 min on 16 vCPUs (AMD EPYC)."]}}